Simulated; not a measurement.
{"film": "amorphous Ga–Zn oxide (Ga:Zn = 2:1)", "defect": "one H in an oxygen vacancy", "method": "Plane-wave PAW DFT in VASP 6.6.1, with the potentials In_d, Ga_d_GW, Zn, O and H, at 450 eV, in a periodic amorphous cell of about 72 metal atoms, made self-consistent at the one k-point (¼, ¼, ¼). Each run begins with a rough one in PBEsol, which in a charged cell gives a BRMIX warning, as it starts from neutral atoms. Every run is a single point at a structure that r²SCAN relaxed in our DFT code, in a cell that a learned potential had quenched. A defect's structure is a minimum from a search about one site. It needn't be the lowest there, nor its charge the stable one. The cell has one defect for about 100 O, and a uniform background cancels any charge. Its O are matched to the perfect film's by the least movement, which also names any vacant site, and a distance from the defect is from the nearest of that site and its H. r²SCAN and LAK are meta-GGAs, and HSE06 is a screened hybrid. A hyperfine coupling, as ESR or ENDOR sees it, is between the cell's one unpaired electron and a nucleus, with the atoms at rest, scalar relativity and no spin–orbit coupling. It has an isotropic (Fermi contact) part and a dipolar one, and its principal values include both. The core's polarisation is included for O, and left out for the metals. The nuclear g-factors are 5.586 for ¹H, −0.758 for ¹⁷O, 1.231 for ¹¹⁵In, 1.344 for ⁶⁹Ga and 0.350 for ⁶⁷Zn, from PySCF's table. An atom's spin is that within its own sphere, so the atoms' spins add up to less than one, and H's small sphere holds only about 37% of a neutral H atom's. The spread is the share of the atoms over which the spin lies, by the participation ratio of their spins' sizes. The pattern's standard deviation is that in field of all the ESR lines together, resolved splittings included, from the couplings of all the cell's In, Ga and H, taken as those isotopes, over all directions, at a g of 2 and in a much greater field. It isn't one line's width, and where one nucleus gives most of it, ESR may see separate lines. In, Ga and Zn count as bonded to O within 2.65, 2.35 and 2.5 Å, and to H within 2.45, 2.2 and 2.25, and H to O within 1.3.", "film's_making": "The film is modelled by 8 cubic, periodic and stoichiometric cells of 168 atoms, with no surface and no hydrogen of their own. A learned potential cooled each from a melt, at 10 K/ps from 1,900 to 700 K, at no pressure. r²SCAN relaxed the cells to zero pressure, though a cube keeps a shear stress of about 1 GPa, and aged them: it put a vacancy (neutral, and +2) or a proton at each O, or a hydride beside each metal atom, relaxed, undid that and relaxed again, and kept any form that was over 0.04 eV lower with no O–O or metal–metal bond. A wider search can still find lower ones. A sputtered or ALD film isn't made so, and its structure may differ.", "known_errors": "Such a form is almost never the stable one, and many sites have none. Of about 2,100, 99% lay over the mean of the two neighbouring charges in HSE06, and a neutral H atom by 1.7 to 3.2 eV. In eight small radicals in r²SCAN, each element's largest principal values were on average within 3% of those of PySCF with all electrons. In another, whose spin lies in a p orbital of O, r²SCAN's isotropic part there was 50% too large, and HSE06's 4%. At a Zn with spin in its d shell, the core's term that is left out can exceed the isotropic coupling. In six defects' cells in r²SCAN, four k-points moved the largest isotropic coupling by at most 3%, though in three the gap closed, so a larger cell, which wasn't tried, might not hold the electron so. LAK's and HSE06's values are at r²SCAN's structure, and would differ at their own. No second code has repeated a film.", "lab_check": "Against the largest principal values at ten nuclei, of interstitial Zn in ZnSe, H in CaF₂, muonium in MgO and the radicals ZnH, GaO and InO, HSE06's median miss was 5%, with eight within 30%, which passes our bars of 15% and three quarters. r²SCAN's was 5%, and LAK's 6%. But the only Ga and In among them, in GaO and InO, were 46 and 68% too small in HSE06, 30 and 44% in r²SCAN, and 10 and 12% in LAK. We found no measured coupling of a vacancy, or in a film.", "series": "Hyperfine couplings: single H atoms in oxygen vacancies in amorphous Ga–Zn oxide (Ga:Zn = 2:1)", "cell": {"name": "cell 2, site 126", "atoms_with_no_defect": "Ga48 Zn24 O96", "side_Å": 12.77, "film's_density_g/cm³": 5.08}, "charge": "0", "hydrogen_is": "H on metal", "metals_about_the_vacant_site_in_the_perfect_film": "Ga2Zn2", "atoms_within_4_Å_of_the_defect_or_described_below,_by_their_numbers_in_this_cell,_xyz_in_Å": "the vacant site: -0.57 2.45 -1.56; H 167: 0.00 0.00 0.00; Zn 54: 1.44 -0.62 0.68; Ga 24: -0.85 1.62 0.18; Zn 71: 1.26 3.37 -1.81; Ga 34: -2.02 3.71 -2.41; O 140: -0.81 4.59 -1.27; O 83: -0.25 -0.35 -2.43; O 93: -0.68 3.29 -3.88; Ga 8: -0.71 -1.85 -1.49; O 136: 0.42 1.95 1.52; O 122: -2.58 0.78 0.37; O 121: 0.66 -1.93 1.95; O 144: -1.95 -2.11 -0.03; Zn 63: 1.65 0.02 -2.37; O 149: -1.90 3.11 0.93; O 127: 2.67 -0.79 -0.91; O 82: 1.94 1.87 -3.00; O 80: -3.59 3.15 -1.19; Ga 20: -2.87 -0.90 1.01; O 131: 0.58 -3.03 -0.79; Zn 53: 0.56 1.75 -4.47; Ga 16: -1.54 4.80 0.44; O 106: 2.85 0.61 1.48; O 74: -3.14 2.93 -3.71; Ga 0: 2.14 2.36 1.19; O 124: 2.37 3.51 -0.20; O 88: 1.32 4.86 -3.07; Ga 43: 0.43 -3.47 0.97; Ga 38: -3.66 2.38 0.54; Ga 19: -0.56 -1.64 3.36; Zn 52: 0.09 6.12 -2.18; O 159: -2.33 -1.20 2.77; Zn 70: -0.31 2.04 3.25; O 86: -2.90 5.46 -2.77", "electrons": "one more than O²⁻, OH⁻, H⁻ and H₂ need", "spin's_spread": {"r²SCAN": 0.034, "LAK": 0.035, "HSE06": 0.029}, "atom_with_the_most_spin_in_its_sphere": {"r²SCAN": "Ga 24", "LAK": "Ga 24", "HSE06": "Ga 24"}, "nuclei,_which_are_any_H_and_the_atoms_with_the_most_spin_or_contact_density": [{"nucleus": "¹H of atom 167", "neighbours_(and_how_many_O_each_metal_has)": "Zn at 1.71 Å (3 O), Ga at 1.84 Å (3 O); nearest O at 2.47 and 2.51 Å", "spin_in_s,_p_and_d": {"r²SCAN": "0.024 0.001 0.000", "LAK": "0.021 0.001 0.000", "HSE06": "0.021 0.001 0.000"}, "isotropic_coupling_MHz": {"r²SCAN": 93, "LAK": 84, "HSE06": 82}, "principal_values_MHz": {"r²SCAN": [88, 90, 101], "LAK": [80, 81, 92], "HSE06": [78, 79, 91]}}, {"nucleus": "⁶⁹Ga of atom 24", "neighbours": "O at 1.88, 1.93 and 1.97 Å; H at 1.84 Å; nearest metal Ga at 2.93 Å", "from_the_defect_Å": 1.84, "in_the_perfect_film": "O at 1.80, 1.88, 1.88 and 1.90 Å; nearest metal Zn at 3.04 Å", "moved_from_there_Å": 0.44, "spin_in_s,_p_and_d": {"r²SCAN": "0.118 0.104 0.005", "LAK": "0.121 0.102 0.003", "HSE06": "0.124 0.107 0.006"}, "isotropic_coupling_MHz": {"r²SCAN": 2312, "LAK": 2391, "HSE06": 2386}, "principal_values_MHz": {"r²SCAN": [2244, 2249, 2444], "LAK": [2318, 2323, 2531], "HSE06": [2315, 2320, 2523]}}, {"nucleus": "¹⁷O of atom 149", "neighbours_(and_how_many_O_each_metal_has)": "Ga at 1.80 Å (4 O), Ga at 1.94 Å (5 O), Ga at 1.97 Å (3 O)", "from_the_defect_Å": 2.9, "in_the_perfect_film": "Ga at 1.80 Å (4 O), Ga at 1.95 Å (5 O), Zn at 2.03 Å (4 O)", "moved_from_there_Å": 0.19, "spin_in_s,_p_and_d": {"r²SCAN": "0.004 0.047 0.000", "LAK": "0.004 0.048 0.000", "HSE06": "0.004 0.046 0.000"}, "isotropic_coupling_MHz": {"r²SCAN": -33.3, "LAK": -35.1, "HSE06": -32.7}, "principal_values_MHz": {"r²SCAN": [-23.4, -23.5, -53.1], "LAK": [-25.5, -25.6, -54.1], "HSE06": [-22.9, -23.1, -52.2]}}, {"nucleus": "¹⁷O of atom 136", "neighbours_(and_how_many_O_each_metal_has)": "Ga at 1.81 Å (4 O), Zn at 1.88 Å (4 O), Ga at 1.88 Å (3 O)", "from_the_defect_Å": 2.51, "in_the_perfect_film": "Ga at 1.84 Å (4 O), Ga at 1.88 Å (4 O), Zn at 1.95 Å (4 O)", "moved_from_there_Å": 0.42, "spin_in_s,_p_and_d": {"r²SCAN": "0.002 0.033 0.000", "LAK": "0.003 0.035 0.000", "HSE06": "0.003 0.032 0.000"}, "isotropic_coupling_MHz": {"r²SCAN": -21.8, "LAK": -23.8, "HSE06": -21.4}, "principal_values_MHz": {"r²SCAN": [-14.5, -14.8, -36.0], "LAK": [-16.8, -17.0, -37.6], "HSE06": [-14.2, -14.6, -35.4]}}, {"nucleus": "⁶⁷Zn of atom 71", "neighbours": "O at 1.95, 1.96, 2.03 and 2.46 Å; nearest metal Zn at 3.01 Å", "from_the_defect_Å": 2.07, "in_the_perfect_film": "O at 1.99, 1.99, 1.99 and 2.03 Å; nearest metal Zn at 3.01 Å", "moved_from_there_Å": 0.12, "spin_in_s,_p_and_d": {"r²SCAN": "0.012 0.012 0.006", "LAK": "0.010 0.011 0.007", "HSE06": "0.012 0.012 0.005"}, "isotropic_coupling_MHz": {"r²SCAN": 53.2, "LAK": 44.2, "HSE06": 50.9}, "principal_values_MHz": {"r²SCAN": [50.1, 50.5, 59.0], "LAK": [40.8, 41.2, 50.5], "HSE06": [47.9, 48.1, 56.7]}}, {"nucleus": "⁶⁷Zn of atom 54", "neighbours": "O at 1.99, 2.02 and 2.04 Å; H at 1.71 Å; nearest metal Zn at 2.90 Å", "from_the_defect_Å": 1.71, "in_the_perfect_film": "O at 2.01, 2.02, 2.02 and 2.04 Å; nearest metal Zn at 2.89 Å", "moved_from_there_Å": 0.11, "spin_in_s,_p_and_d": {"r²SCAN": "0.010 0.012 0.005", "LAK": "0.010 0.011 0.005", "HSE06": "0.011 0.011 0.004"}, "isotropic_coupling_MHz": {"r²SCAN": 47.4, "LAK": 44.1, "HSE06": 47.1}, "principal_values_MHz": {"r²SCAN": [44.3, 45.4, 52.5], "LAK": [41.2, 42.2, 49.1], "HSE06": [44.3, 45.2, 51.8]}}, {"nucleus": "⁶⁹Ga of atom 34", "neighbours": "O at 1.89, 1.89, 1.99, 2.04 and 2.06 Å; nearest metal Ga at 2.82 Å", "from_the_defect_Å": 2.1, "in_the_perfect_film": "O at 1.90, 1.93, 1.94, 1.97, 2.20 and 2.20 Å; nearest metal Ga at 2.86 Å", "moved_from_there_Å": 0.23, "spin_in_s,_p_and_d": {"r²SCAN": "0.004 0.004 0.002", "LAK": "0.002 0.002 0.003", "HSE06": "0.003 0.004 0.003"}, "isotropic_coupling_MHz": {"r²SCAN": 72.3, "LAK": 51.1, "HSE06": 60.1}, "principal_values_MHz": {"r²SCAN": [67.6, 68.3, 80.9], "LAK": [46.6, 47.2, 59.6], "HSE06": [55.3, 56.0, 68.9]}}], "ESR_pattern's_standard_deviation_mT": {"whole": {"r²SCAN": 92.5, "LAK": 95.6, "HSE06": 95.4}, "without_the_nucleus_that_adds_most": {"r²SCAN": 3.9, "LAK": 3.1, "HSE06": 3.2}}, "run_times": ["r²SCAN single point with spin, and hyperfine couplings, in VASP (168 atoms): 1,965 s on 16 vCPUs (AMD EPYC).", "LAK single point with spin, and hyperfine couplings, in VASP (168 atoms): 2,027 s on 16 vCPUs (Intel Xeon).", "HSE06 single point with spin, and hyperfine couplings, in VASP (168 atoms): 4,532 s on 32 vCPUs (Intel Xeon)."]}